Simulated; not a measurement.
{"formula": "NaBaAsS3", "space_group": "P2_1/c", "property": "electric field gradients and quadrupole couplings", "method": {"name": "r²SCAN+rVV10", "program": "dft", "known_error": "In our tests on 74 crystals, 83 quadrupole couplings of various elements lay typically 10% from the measured ones, and within 25% four times in five, though small ones can be far off."}, "notes": ["The gradients are for atoms at rest. Vzz is the tensor's principal value of largest size. A coupling is the size of eQVzz/h, for the isotope's tabulated quadrupole moment Q (Stone, IAEA, INDC(NDS)-0833, 2021). A site's number counts its element's sites in the structure's order.", "The remaining notes are on the crystal's structure and ground state.", "The gap in r²SCAN+rVV10 is typically 20 to 30% too narrow, by our tests."], "structure": {"cell": {"a": 5.971, "b": 14.026, "c": 7.708, "beta": 105.86}, "sites": [["Na", "4e", 0.2327, 0.2078, 0.0617], ["Ba", "4e", 0.3368, 0.5813, 0.7351], ["As", "4e", 0.1275, 0.5977, 0.1782], ["S", "4e", 0.1917, 0.0355, 0.8528], ["S", "4e", 0.247, 0.7121, 0.3879], ["S", "4e", 0.264, 0.1208, 0.3868]], "relaxed_in": "r²SCAN+rVV10", "starting_structure": "a guess, made by putting other elements into another crystal's structure, and relaxing or resizing it with learned potentials"}, "values": {"sites": {"Na": {"Vzz_1e21_V_per_m2": -1.18, "asymmetry": 0.77, "isotope": "23Na", "quadrupole_coupling_size_MHz": 2.98, "highest_NQR_line_MHz": 1.63}, "Ba": {"Vzz_1e21_V_per_m2": -2.41, "asymmetry": 0.27, "isotope": "137Ba", "quadrupole_coupling_size_MHz": 13.8, "highest_NQR_line_MHz": 6.97}, "As": {"Vzz_1e21_V_per_m2": -17.8, "asymmetry": 0.14, "Vzz_axis": "at 56° to its shortest bond (to S)", "isotope": "75As", "quadrupole_coupling_size_MHz": 134, "highest_NQR_line_MHz": 67.2}, "S1": {"Vzz_1e21_V_per_m2": 17.0, "asymmetry": 0.08, "isotope": "33S", "quadrupole_coupling_size_MHz": 28.5, "highest_NQR_line_MHz": 14.3}, "S2": {"Vzz_1e21_V_per_m2": 16.7, "asymmetry": 0.11, "isotope": "33S", "quadrupole_coupling_size_MHz": 28.1, "highest_NQR_line_MHz": 14.1}, "S3": {"Vzz_1e21_V_per_m2": 17.0, "asymmetry": 0.12, "isotope": "33S", "quadrupole_coupling_size_MHz": 28.5, "highest_NQR_line_MHz": 14.3}}}, "ground_state": {"method": "r²SCAN+rVV10", "program": "dft", "energy_above_hull_meV_per_atom": 0, "magnetic_order": "none"}, "notes_on_the_results": {"notes": ["Among the atoms of As, Vzz lies along 2 different directions.", "By Löwdin's projections, As's p orbital along the axis of Vzz holds 1.14 electrons, and the two across it 0.82 each on average. These counts move charge from anions to cations, so they compare only between sites with like neighbours, and to about 0.03 electron. In our tests such counts followed large changes of a gradient, but not always those of about 10%."]}, "run_times": {"this_property": ["r²SCAN+rVV10 single point with electric field gradients (24 atoms, 72 k-points): 23 s on 16 vCPUs (Intel Xeon).", "r²SCAN+rVV10 single point (24 atoms, 72 k-points): 33 s on 16 vCPUs (Intel Xeon).", "Together these used 15 vCPU-minutes."]}}